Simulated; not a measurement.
{"material": "amorphous SiO₂/largely crystalline HfO₂ with an oxide layer of 50% Ba and 50% Sc", "family": "dipole layers between amorphous silica and largely crystalline hafnia", "design": {"dopant": "Sc", "codopant": "Ba", "share": 50}, "added_cations_1e14_per_cm2": {"Ba": 3.63, "Sc": 3.63}, "method": "Learned potentials made this structure. NEP89 quenched the two films, and PET-MAD relaxed them, and then, with every mass set to 25 u, melted the middle of the stack at 5000 K, held it at 3200 K for 4.5 ps, cooled it to 1400 K in 9 ps and then to 100 K, and relaxed it. r²SCAN in our DFT code at 500 eV (PAW, Γ point, dipole correction) then relaxed it for up to 12 steps, towards 0.12 eV/Å. Atoms tagged 0 stayed where the potentials put them, and those tagged 2 moved as one body. The undoped stacks' and crystalline oxides' values were calculated beforehand in our DFT code, with the same PAW files. A threshold shift is the vacuum step of a blank, which is the same stack with a layer of HfO₂, less this stack's.", "check_against_measurements": {"summary": "This method missed its check against measured shifts twice. At first, against the stack with no layer, only three of La, Al, Y, Mg and Sc had the right sign, where four were asked. The blank was brought in after that, and Ti, Ta, Sr and three lanthanides were tried, the last with Y standing in for them in the melt. Differences between layers were then 0.32 V off (root mean square), where 0.25 was allowed and predicting no change gives 0.44. Against the blank, ten of the 11 shifts were too negative, and two of the three measured as positive weren't reproduced. The most negative shift was about twice the largest reported for it, and for the four new elements with negative measured shifts, differences were no better than predicting none. So the check supports a large change's direction, and not its size. Most measured doses are unknown, and two values are inferred from abstracts. The other elements, and the gap, thickness and energy, are unchecked.", "properties": {"threshold shift": {"bar": "missed, with differences between layers 0.32 V off, where 0.25 was allowed and predicting no change gives 0.44, and two of three measured positive shifts not reproduced", "least_change_taken_as_resolved": "0.75 V"}}}, "limits": "There is no silicon channel, gate metal or fixed charge, and the layer was put at the interface by hand. The potentials have no explicit long-range electrostatics. PET-MAD's energies favour large dipoles more than r²SCAN's do, so it probably exaggerates differences between layers. The slab's free faces can set its gap. The melt's height is fixed by an assumed volume for each oxide, which the added thickness mostly repeats.", "zero_of_the_shifts": "The blank only adds HfO₂ to HfO₂, which should shift nothing, yet its vacuum step lies 0.26 ± 0.05 V from that of the stack with no layer, for an unknown cause. So the zero of these shifts is unsure by about that much, and those from the blank were mostly more negative than the measured ones.", "cells": 128, "threshold_shift_V": {"mean": -0.88, "standard_error": 0.081}, "added_thickness_angstrom": {"mean": 2.596, "standard_error": 0.027}, "slab_gap_r2SCAN_plus_HSE06_opening_eV": {"mean": 4.823, "standard_error": 0.057}, "energy_per_cation_from_crystalline_oxide_eV": {"mean": -0.772, "standard_error": 0.028}, "single_cells_shifts_V": [-0.98, -0.29, -0.34, -0.91, -2.01, 0.19, -1.27, -2.42, -0.17, -0.59, -0.27, -1.71, -1.11, -0.16, -0.28, -1.43, -1.76, 0.02, -1.64, -1.35, -1.3, -1.24, 0.89, -0.99, -1.02, -0.64, -0.5, 0.06, 0.44, -0.25, -1.07, -1.9, -0.79, 0.71, -1.14, -2.26, -0.28, -0.36, -2.49, -0.77, 0.0, 0.56, 0.1, -1.83, -0.54, 0.25, -0.55, 0.66, -1.67, -0.47, 0.03, -1.51, -0.57, -0.49, 0.18, -1.45, -1.63, -1.35, -2.51, -1.24, -0.66, 0.7, -0.8, -0.39, -1.58, 2.45, -0.56, -0.81, -3.12, -1.36, -1.3, -1.37, 0.47, -0.6, -0.64, -1.65, -2.45, -0.53, -1.42, -3.44, -2.19, -0.19, -2.09, -2.34, -1.66, -1.44, -1.09, -0.67, -0.85, -1.04, 0.5, -1.77, 1.01, -0.02, -0.46, -1.68, -0.9, -0.49, -2.51, -0.64, -1.84, -1.65, 0.14, -0.66, -1.25, -0.67, -1.11, -0.84, -1.35, -1.2, 0.31, -0.88, -0.12, -1.14, -1.06, -1.28, -1.44, -1.2, -0.29, 0.09, -1.44, 0.73, -0.05, -1.95, -2.2, -0.89, -0.58, -1.8], "report": "Means over 128 cells, each ± its standard error. Learned potentials melted, quenched and relaxed them, and r²SCAN relaxed their middles further.\nThreshold shift from the blank: −0.88 ± 0.08 V. Single cells scatter by 0.92 V, with quartiles of −1.44, −0.89 and −0.29 V.\nThat is a dipole of −0.32 ± 0.03 D for each added cation, counted positive where the hafnia's side is positive.\nFrom the stack with no layer, the shift would be −0.62 ± 0.09 V. The check against measurements didn't settle which zero is better.\nFormal ionic charges on the same atoms, with no electronic screening, would give −1.30 ± 0.33 V from the blank.\nIn 4 of the cells, HSE06 at fixed atoms moves the shift by −0.02 ± 0.01 V. That isn't included.\nNo measured shift was compared for Ba.\nMeasured with Sc alone, in other stacks: −0.05 V for a whole film of its oxide, with fixed charge taken out (Adachi et al., ECS Transactions 11(4), 157, 2007).\nBa: effective coordination number 5.5, with Ba–O bonds of 2.72 Å. Of its oxygens, 56% also bind Si and 48% Hf. Its depths have a standard deviation of 2.0 Å.\nSc: effective coordination number 4.8, with Sc–O bonds of 2.07 Å. Of its oxygens, 40% also bind Si and 61% Hf. Its depths have a standard deviation of 1.9 Å.\nAgainst the stack with no layer, Si–O–Si bridges change by −1.6 ± 0.2 a cell, and oxygens on just one Si by +3.4 ± 0.4. Against the blank, whose HfO₂ itself opens about two bridges, they change by +0.4 ± 0.2 and −0.7 ± 0.4.\nThickness added to the stack with no layer: +2.60 ± 0.03 Å. The melt was held 2.66 Å taller, by an assumed 36.7 Å³ for each added cation with its oxygen, so this thickness mostly repeats an input.\nGap of the whole slab: 4.82 ± 0.06 eV, against 5.09 in the blank. It is r²SCAN's mean of 3.81 eV, plus the 1.02 eV that HSE06 adds in 4 of the cells.\nIn r²SCAN the highest filled state lies 94% on O, with 31% in the two unmelted outer layers. In r²SCAN the lowest empty state lies 50% on O, 28% on Hf, 10% on Si, 7% on Sc, with 51% in the two unmelted outer layers. A state's shares are as our DFT code divides it among the atoms, and another division would give other shares.\nEnergy to take in a cation from BaO (space group 225, relaxed in r²SCAN in VASP) and Sc₂O₃ (space group 206, relaxed in r²SCAN in VASP): −0.77 ± 0.03 eV. It includes what the fast quench leaves in the glass.\nr²SCAN's root mean square force on the melted atoms was 0.24 eV/Å before it relaxed them. The largest force left in a cell has a median of 0.10 eV/Å, and is at most 5.55.", "run_times": ["melt and quench of 2 cells with the learned potential PET-MAD, 64 runs (162 atoms): 1,989 to 7,762 s each on 4 vCPUs (AMD EPYC, Intel Xeon).", "r²SCAN relaxation in our DFT code, 128 runs (162 atoms): 109 to 644 s each on 16 vCPUs (AMD EPYC, Intel Xeon).", "HSE06 single point in our DFT code, 4 runs (162 atoms): 524 to 730 s each on 16 vCPUs (AMD EPYC)."]}